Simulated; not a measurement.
{"subject": "Diffusion of one In adatom on Mo(211)", "series": ["Adatoms on Mo(211), in which the adatom changes", "In adatoms on metals' bcc (211) faces, in which the substrate's metal changes"], "substrate": "The cell has Mo₈₄ and one adatom, in 10.89 × 13.34 Å at 90°, and is 23.2 Å high. It was cut from the bcc crystal (a = 3.143 Å in r²SCAN+rVV10), with close-packed rows along x, and its lowest 36 atoms are held. The clean slab was relaxed in each semilocal method, also from one random shake, which found nothing lower by over 0.02 eV. No other reconstruction was tried, whatever the real face does.", "method": {"r²SCAN+rVV10": "Plane-wave PAW in the DFT code, with a cutoff of 450 eV (the middle of a smooth one), 3 × 3 k-points centred on Γ, Gaussian smearing of 0.15 eV extrapolated to zero, and a dipole correction. Sites and saddles were run without spin, unless a test of each found a lower magnetic state. Each site and saddle is converged to 0.03 eV/Å on DFT's own forces, and each saddle's DFT curvature along its path is negative or nearly zero, unless a doubt says otherwise. Forces had an SCF tolerance of 1e-6 eV an atom, which is looser than the default. Each energy had the default, and the program's search for lower electronic states. In a magnetic slab that search keeps the order of the slab's moments.", "PBEsol": "Converged in the same way at its own lattice constant (-0.4%), with a cutoff of 420 eV. Its points began at r²SCAN+rVV10's, and it had no search of its own for other sites or paths.", "RPBE": "Converged in the same way at its own lattice constant (+1.0%), with a cutoff of 420 eV. Its points began at r²SCAN+rVV10's, and it had no search of its own for other sites or paths.", "search": "The learned potential PET-MAD-S v1.6.0, corrected to this case's 23 r²SCAN+rVV10 points, proposed the structures. From 9 unlike places it found 1 site and traced 2 paths between sites, and 4 exchanges with one surface atom, of which DFT followed the lowest if it came within about 0.6 eV of the hops. Every energy here is DFT's, but which sites a saddle joins, and the stability of each point in other directions, rest on that corrected potential.", "left_out": "The energies have no zero-point or thermal part, and no spin–orbit coupling. The cell is neutral, and the surface has no defects but those named."}, "known_errors": ["Against 87 measured barriers on flat faces, mostly of metals, r²SCAN+rVV10's median error is 26% (0.08 eV), more often too high than too low, which misses our mark of 20%. Between cases that share an adatom or a substrate and differ by over 0.1 eV, it has the right order in 169 of 186 pairs, with a mean error of 47% of the mean difference. The measurements have errors too, and those of different laboratories sometimes differ severalfold. On the 67 that all three have, the median errors are 25% in r²SCAN+rVV10, 26% in PBEsol and 19% in RPBE.", "Against 26 measured adsorption energies of metal atoms, nearly all on metals, r²SCAN+rVV10's median error is 26% (0.53 eV; always guessing the measured median gives 15%), and it binds too strongly in 21. That misses our mark of 10%.", "A harder search from other starts, begun on another potential, was made for 24 random cases of this sort. It changed none of 31 barriers by over 0.03 eV, and 2 more had a value in only one of the searches. Rearranged structures are only met by chance, and it met one over 0.1 eV below the usual search's lowest in 1 of those cases. In one its lowest site was 1.6 eV (20%) higher.", "In 15 random cases on flat metals, two more layers with a finer k-mesh and more vacuum changed barriers by a mean of 0.01 eV (2% of their mean size) and at most 0.03 eV, and adsorption energies by a mean of 0.04 eV (1% or less of their mean size) and at most 0.14 eV. In 1 case the larger cell gave no barrier. In one more the two cells' lowest sites were unlike structures, 2.8 eV apart.", "In 11 random cases on flat metals, a wider cell changed barriers by a mean of 0.01 eV (3% of their mean size) and at most 0.07 eV, and adsorption energies by a mean of 0.04 eV (1% of their mean size) and at most 0.11 eV. In one more the two cells' lowest sites were unlike structures, 1.1 eV apart."], "meanings": "An adsorption energy is from the clean slab and the free atom, and is negative where the atom binds. A barrier for hopping is the highest saddle on the lowest route that was found from the adatom's lowest site to a copy of it, less that site's energy. A structure counts as rearranged, and not as a site, if an atom of the slab has left its place, or if the adatom lies over 2 Å below where it would touch the slab from above (by covalent radii). In an exchange the adatom takes a surface atom's place, and that atom becomes the adatom. Its barrier also counts from the lowest site.", "doubts": ["Some of these results are doubtful; see the notes after them."], "energies_eV": {"barrier for hopping, in the easiest direction": {"r²SCAN+rVV10": 0.279, "PBEsol": 0.273, "RPBE": 0.215}, "barrier for hopping, in any other direction": {"r²SCAN+rVV10": 1.361, "PBEsol": 1.33, "RPBE": 1.029}, "barrier for exchange with a surface atom": {"r²SCAN+rVV10": 1.721, "PBEsol": 1.648, "RPBE": 1.539}, "adsorption energy": {"r²SCAN+rVV10": -3.963, "PBEsol": -3.945, "RPBE": -3.022}, "energy after an exchange, from the adatom's lowest site": {"r²SCAN+rVV10": 1.094}}, "agreement_between_methods": ["The barrier for hopping spans 0.064 eV among these 3 methods, or 25% of their mean size.", "The adsorption energy spans 0.941 eV among these 3 methods, or 26% of their mean size.", "Of the easiest hop and exchange, the easiest hop is lower in r²SCAN+rVV10, PBEsol and RPBE.", "They agree on the sign of each energy that more than one of them gives."], "rates_per_second": {"about": "At 25, 100, 250 and 400 °C, for crossing one copy of that saddle from the site that its barrier counts from, by transition-state theory with no tunnelling or recrossing. Every method takes r²SCAN+rVV10's prefactors, which treat the adatom alone, on a held slab, as a quantum harmonic oscillator. The prefactors haven't been checked against measurements, and an error of 0.1 eV in a barrier changes a rate 49-fold at 25 °C and 5.6-fold at 400 °C.", "hopping, in the easiest direction": {"prefactor": "1.7e12, 1.7e12, 1.7e12, 1.7e12 (from vibrations of 1.7, 3.1 and 3.7 THz at the site, and 3.2 and 3.5 THz across the saddle)", "r²SCAN+rVV10": "3.3e7, 3.0e8, 3.6e9, 1.4e10", "PBEsol": "4.2e7, 3.6e8, 4.1e9, 1.6e10", "RPBE": "4.0e8, 2.2e9, 1.5e10, 4.3e10", "fastest_over_slowest": "12, 7.3, 4.1, 3"}, "hopping, in any other direction": {"prefactor": "4.9e12, 4.9e12, 4.9e12, 4.9e12 (from vibrations of 1.7, 3.1 and 3.7 THz at the site, and 1.3 and 3.1 THz across the saddle)", "r²SCAN+rVV10": "4.9e-11, 2.0e-6, 3.8e-1, 3.1e2", "PBEsol": "1.6e-10, 5.3e-6, 7.5e-1, 5.4e2", "RPBE": "2.0e-5, 6.2e-2, 6.0e2, 9.6e4", "fastest_over_slowest": "4.1e5, 3.0e4, 1.6e3, 3.1e2"}, "exchange with a surface atom": {"prefactor": "1.7e12, 1.7e12, 1.7e12, 1.7e12 (assumed to be that for hopping in the easiest direction, so these rates may be tenfold off or more)", "r²SCAN+rVV10": "1.4e-17, 9.9e-12, 4.6e-5, 2.3e-1", "PBEsol": "2.4e-16, 9.6e-11, 2.3e-4, 8.0e-1", "RPBE": "1.7e-14, 2.8e-9, 2.6e-3, 5.2e0", "fastest_over_slowest": "1.2e3, 2.9e2, 57, 23"}}, "routes_in_r²SCAN+rVV10": {"barrier for hopping, in the easiest direction": "The route runs along the close-packed rows. On the corrected potential the route has 1 move, of 2.7 Å, and advances by (2.7, 0.0) Å.", "barrier for hopping, in any other direction": "The route runs across the close-packed rows. On the corrected potential the route has 1 move, of 4.5 Å, and advances by (0.0, 4.5) Å.", "barrier for exchange with a surface atom": "On the corrected potential the Mo atom that is pushed out ends 5.2 Å from where the adatom was, across the close-packed rows."}, "sites_and_saddles_in_r²SCAN+rVV10": {"lowest site": {"nearest_neighbours_A": "1 Mo at 2.83, 2 Mo at 2.88, 2 Mo at 3.16, 1 Mo at 3.22", "height_over_the_clean_slab's_outermost_atom_A": 1.53, "most_displaced_atom_of_the_slab": "Mo, by 0.09 Å", "adatom's_Bader_charge_e": -0.11, "adatom's_Hirshfeld_moment_muB": 0.01, "cell's_moment_muB": 0.36, "change_in_the_work_function_eV": 0.12, "atoms_around_the_adatom_A": "In 0.00 0.00 0.00; Mo 0.85 0.00 -2.70; Mo -0.98 -2.25 -1.51; Mo -0.98 2.25 -1.51; Mo 1.73 -2.19 -1.49; Mo 1.73 2.19 -1.49; Mo -1.92 0.00 -2.59"}, "saddle of the hop in the easiest direction": {"energy_over_the_lowest_site_eV": 0.279, "nearest_neighbours_A": "1 Mo at 2.82, 1 Mo at 2.83, 1 Mo at 2.89", "height_over_the_clean_slab's_outermost_atom_A": 1.65, "most_displaced_atom_of_the_slab": "Mo, by 0.08 Å", "adatom's_Bader_charge_e": -0.02, "adatom's_Hirshfeld_moment_muB": 0.0, "cell's_moment_muB": 0.31, "change_in_the_work_function_eV": 0.11, "adatom's_rough_share_of_the_motion_along_the_path": 0.97, "atoms_around_the_adatom_A": "In 0.00 0.00 0.00; Mo 0.32 -2.27 -1.64; Mo 0.32 2.27 -1.64; Mo -0.62 0.00 -2.82; Mo 2.11 0.00 -2.73; Mo -2.33 -2.21 -1.62; Mo -2.33 2.21 -1.62; Mo 3.03 -2.22 -1.63; Mo 3.03 2.22 -1.63"}, "saddle of the hop in another direction": {"energy_over_the_lowest_site_eV": 1.361, "nearest_neighbours_A": "2 Mo at 2.86", "height_over_the_clean_slab's_outermost_atom_A": 2.5, "most_displaced_atom_of_the_slab": "Mo, by 0.04 Å", "adatom's_Bader_charge_e": 0.1, "adatom's_Hirshfeld_moment_muB": 0.23, "cell's_moment_muB": 0.47, "change_in_the_work_function_eV": -0.01, "adatom's_rough_share_of_the_motion_along_the_path": 0.99, "atoms_around_the_adatom_A": "In 0.00 0.00 0.00; Mo -1.36 0.00 -2.51; Mo 1.40 0.00 -2.50; Mo 0.41 2.22 -3.59; Mo 0.41 -2.22 -3.59; Mo 4.07 0.00 -2.47; Mo -4.06 0.00 -2.48"}, "saddle of the exchange": {"energy_over_the_lowest_site_eV": 1.721, "nearest_neighbours_A": "1 Mo at 2.80, 1 Mo at 2.86, 1 Mo at 2.88, 1 Mo at 3.08, 1 Mo at 3.12", "height_over_the_clean_slab's_outermost_atom_A": 1.22, "most_displaced_atom_of_the_slab": "Mo, by 1.39 Å, with its neighbours 1 Mo at 2.42, 1 Mo at 2.43, 1 Mo at 2.63 Å", "adatom's_Bader_charge_e": -0.16, "adatom's_Hirshfeld_moment_muB": 0.02, "cell's_moment_muB": 0.81, "change_in_the_work_function_eV": 0.03, "adatom's_rough_share_of_the_motion_along_the_path": 0.29, "atoms_around_the_adatom_A": "In 0.00 0.00 0.00; Mo -1.28 0.74 -2.38; Mo 0.20 -2.76 -0.72; Mo 1.53 0.66 -2.34; Mo 2.46 -1.46 -1.14; Mo -0.24 2.87 -1.21; Mo -2.80 -1.52 -1.26; Mo 0.56 -1.57 -3.51; Mo 2.45 2.86 -1.21"}, "end of the exchange": {"energy_over_the_lowest_site_eV": 1.094, "nearest_neighbours_A": "1 Mo at 2.79, 1 Mo at 2.84, 2 Mo at 2.88, 1 Mo at 3.02, 1 Mo at 3.08, 1 Mo at 3.13", "height_over_the_clean_slab's_outermost_atom_A": 0.55, "most_displaced_atom_of_the_slab": "Mo, by 2.70 Å, with its neighbours 1 Mo at 2.41, 1 Mo at 2.42, 1 Mo at 2.62 Å", "place": "in the place of the atom that it pushed out", "adatom's_Bader_charge_e": -0.16, "adatom's_Hirshfeld_moment_muB": 0.0, "cell's_moment_muB": 0.65, "change_in_the_work_function_eV": -0.04, "atoms_around_the_adatom_A": "In 0.00 0.00 0.00; Mo -1.02 1.98 -1.68; Mo 0.66 -2.72 0.48; Mo -2.80 -0.30 -0.57; Mo 2.80 -0.38 -0.57; Mo 1.75 1.84 -1.62; Mo 0.81 -0.32 -2.95; Mo -1.00 -2.54 -1.54; Mo -1.89 -0.32 -2.88; Mo 1.77 -2.55 -1.67; Mo -0.01 4.14 -0.56"}}, "clean_surface": {"work_function_eV": {"r²SCAN+rVV10": 4.17, "PBEsol": 4.17, "RPBE": 3.91}, "top_layer's_d_band_centre_from_the_Fermi_level_eV": {"r²SCAN+rVV10": {"Mo": -0.21}}, "largest_Hirshfeld_moment_of_an_atom_muB": {"r²SCAN+rVV10": 0.22, "PBEsol": 0.0, "RPBE": 0.0}}, "free_atom": {"moment_muB": {"r²SCAN+rVV10": 1.0, "PBEsol": 1.0, "RPBE": 1.0}}, "notes_on_the_results": {"doubts": ["For the saddle of the exchange and end of the exchange, the program warned in r²SCAN+rVV10 that it couldn't confirm the electronic state as the lowest.", "The clean slab is magnetic in r²SCAN+rVV10 (up to 0.22 μB on an atom), but not in PBEsol and RPBE. That magnetism may be an error of the functional, which its values then carry."]}, "run_times": ["r²SCAN+rVV10 relaxation of a bulk metal in the DFT code (1 atoms): 9 s on 8 vCPUs (AMD EPYC).", "r²SCAN+rVV10 relaxation of a clean slab (84 atoms): 2,131 s on 16 vCPUs (AMD EPYC).", "search for sites and paths on the learned potential PET-MAD-S v1.6.0 (85 atoms): 281 s on 8 vCPUs (AMD EPYC).", "r²SCAN+rVV10 single points that steer the search in the DFT code, 3 runs (85 atoms): 13 to 24 s each on one H100.", "search for sites and paths on the learned potential PET-MAD-S v1.6.0, corrected to the DFT points so far, 4 runs (85 atoms): 181 to 391 s each on 8 vCPUs (AMD EPYC, Intel Xeon).", "r²SCAN+rVV10 points that settle a minimum, and its search for lower states, in the DFT code, 3 runs (85 atoms): 117 to 188 s each on one H100.", "r²SCAN+rVV10 points that settle a saddle, and its search for lower states, in the DFT code, 3 runs (85 atoms): 147 to 225 s each on one H100.", "r²SCAN+rVV10 single point of a clean slab, with the search for lower states, in the DFT code (84 atoms): 2,612 s on 16 vCPUs (AMD EPYC).", "r²SCAN+rVV10 states of a free atom in the DFT code (1 atoms): 169 s on 8 vCPUs (AMD EPYC).", "r²SCAN+rVV10 single points for the adatom's vibrations in the DFT code, 3 runs (85 atoms): 57 to 69 s each on one H100.", "PBEsol relaxation of a bulk metal in the DFT code (1 atoms): 7 s on 8 vCPUs (AMD EPYC).", "PBEsol relaxation of a clean slab, 2 runs (84 atoms): 53 to 301 s each on 16 vCPUs (AMD EPYC).", "PBEsol single point of a clean slab, with the search for lower states, in the DFT code (84 atoms): 290 s on 16 vCPUs (AMD EPYC).", "PBEsol states of a free atom in the DFT code (1 atoms): 49 s on 8 vCPUs (AMD EPYC).", "PBEsol points that settle a minimum, and its search for lower states, in the DFT code (85 atoms): 39 s on one H100.", "PBEsol points that settle a saddle, and its search for lower states, in the DFT code, 3 runs (85 atoms): 36 to 40 s each on one H100.", "RPBE relaxation of a bulk metal in the DFT code (1 atoms): 7 s on 8 vCPUs (AMD EPYC).", "RPBE relaxation of a clean slab, 2 runs (84 atoms): 43 to 375 s each on 16 vCPUs (AMD EPYC).", "RPBE single point of a clean slab, with the search for lower states, in the DFT code (84 atoms): 322 s on 16 vCPUs (AMD EPYC).", "RPBE states of a free atom in the DFT code (1 atoms): 86 s on 8 vCPUs (AMD EPYC).", "RPBE points that settle a minimum, and its search for lower states, in the DFT code (85 atoms): 41 s on one H100.", "RPBE points that settle a saddle, and its search for lower states, in the DFT code, 3 runs (85 atoms): 39 to 41 s each on one H100."]}